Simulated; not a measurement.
{"formula": "Ca2Pt4Sn3", "space_group": "Cmce", "property": "optical response and colour of a metal", "method": {"name": "r²SCAN", "program": "dft", "known_error": "In our tests on 21 metals, its reflectance near 633 nm missed the measured one by 4 percentage points in the median, but by 19 to 28 in copper, TiN and AuAl₂, and in an earlier test by 38 in VN."}, "notes": ["The spectrum is that of independent particles, without local fields or spin–orbit coupling. The free electrons' damping isn't calculated, but taken as 0.1 eV. The transitions between bands are smeared by 0.1 eV, and their lifetimes, which would smooth peaks and dips, are left out.", "A reflectance is a flat surface's at normal incidence, and the colour is that of its mirror reflection in daylight. They and ε are means over polarisations. The film is free-standing and has that mean ε, and the sunlight is AM1.5G. The sphere is far smaller than the wavelength, and a value for a range is a mean over photon energy.", "The lowest plasmon is taken as the first energy at which ε₁ rises through zero with an ε₂ under 2, or under 5 if that zero is sharp. The strongest peak of energy loss can lie far higher. Over 8 eV ε₁ often grazes zero, so the plasmon can be many eV wide, and another zero could have counted. Its energy hasn't been tested against measurement."], "values": {"unscreened_plasma_energy_of_free_electrons_eV": 4.09, "least_unscreened_plasma_energy_over_polarisations_eV": 3.77, "polarisation_of_plasmon_and_onset": "along b", "lowest_plasmon_eV": 13.43, "interband_onset_eV": null, "reflectance_percent": {"450 nm": 42, "550 nm": 52, "633 nm": 61, "650 nm": 62}, "permittivity_at_633_nm": {"ε1": -7.3, "ε2": 12}, "interband_ε2": {"0.5 eV": 95, "0.75 eV": 53, "1 eV": 37, "1.25 eV": 25, "1.5 eV": 18, "2 eV": 12, "3 eV": 9.7, "5 eV": 7.2}, "plasmonic_quality_−ε1/ε2_at_633_nm": 0.59, "colour_CIELAB": {"L*": 78, "a*": 4, "b*": 11, "C*": 12}, "sunlight_absorbed_by_an_opaque_piece_percent": 37, "daylight_through_a_10_nm_film_percent": 38, "width_of_hyperbolic_range_eV": 0.0, "absorption_of_a_small_sphere_in_water_um2_per_um3": {"400 to 700 nm": 24, "700 to 1350 nm": 5.2}, "mean_interband_ε2_from_800_to_2500_nm": 41}, "structure": {"cell": {"a": 6.053, "b": 16.424, "c": 7.447}, "sites": [["Ca", "8f", 0, 0.0959, 0.4055], ["Pt", "8e", 0.25, 0.4275, 0.25], ["Pt", "8f", 0, 0.1695, 0.0209], ["Sn", "4a", 0, 0, 0], ["Sn", "8e", 0.25, 0.26, 0.25]], "relaxed_in": "r²SCAN", "starting_structure": "a calculated one from the Alexandria database"}, "ground_state": {"method": "r²SCAN", "program": "dft", "energy_above_hull_meV_per_atom": 43, "magnetic_order": "none"}, "notes_on_the_results": {"notes": ["The free electrons' plasma energy is 4.09 eV (4.1 along a, 4.4 along b and 3.8 along c). The plasmon is given for light polarised along b, where the crystal conducts best. That polarisation's ε₁ first rises through zero at 2.53 eV, but with an ε₂ of 8.3 that is too damped to count as a plasmon. The lowest zero that is sharp, or has little loss, is the plasmon at 13.43 eV.", "For light polarised along b, the ε₂ of the transitions between bands is already over 1 at 0.3 eV, the lowest energy that is looked at, so no onset is given. A clear window, in which it stays under 1 just above the plasmon, is looked for only where the plasmon lies under 5 eV.", "At 633 nm, depending on the polarisation, it reflects 58% along a, 63% along b and 63% along c, a contrast of 5 points.", "The absorption of a small sphere of it in water has no strong, clear peak between 0.5 and 5 eV, but rises to 54 μm² per μm³ by 5 eV. The sphere's plasmon needs ε₁ near −3.5 and a small ε₂.", "From 2.54 eV to 4.20 eV, ε₁ is negative for one polarisation and positive for another, and that is the widest of several such stretches. But to count as hyperbolic it has to be larger in size than ε₂ in both, and no such range is 0.05 eV wide. Within that stretch it comes nearest at 4.02 eV, where ε is −0.81 + 5.6i along a, 1.1 + 7.7i along b and 0.62 + 7.4i along c."]}, "run_times": {"this_property": ["r²SCAN single point with independent-particle optics (18 atoms, 160 k-points, 80-point k-mesh for the optics, 302 bands, k·p interpolation between the k-points): 1.9 min on 16 vCPUs (Intel Xeon)."]}}